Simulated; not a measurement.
{"material": "amorphous Ga₀.₉Si₀.₁O₁.₅₅ on Si", "family": "amorphous insulators on silicon, germanium and other cubic channels", "design": {"channel": "Si", "host": "Ga", "guest": "Si", "share": 0.1, "nitrogen": 0}, "what": "one periodic stack of amorphous Ga₀.₉Si₀.₁O₁.₅₅ and Si(001), with two interfaces", "formula": "Ga48O98Si93", "method": "A stack is periodic, with two abrupt interfaces on Si(001), and has no native oxide, interlayer, hydrogen or fixed charge. The insulator has just enough extra anions to take the electrons of the faces' cut bonds. The insulator was melted and quenched between the faces by the learned potential PET-MAD, with every mass set to 25 u, under restraints that keep the channel whole, its back bonds free of anions, the anions apart and the film unpolarised. Then r²SCAN relaxed it for up to about eight steps at one k-point, with the channel's inner planes held, and lined up the two sides by the potentials at their atoms. The insulator's edges are medians over 6 cells of the glass alone, which PET-MAD quenched and r²SCAN relaxed. They are from PBE0 with 1/ε∞ of exact exchange, in one snapshot of PET-MAD's zero-point and 300 K vibrations. The channel's edges are HSE06's at r²SCAN's lattice, with the valence edge raised as spin–orbit coupling raises r²SCAN's. The code is our DFT code, but for the channel's lattice and spin–orbit shift and the glass's ε∞, which are VASP's.", "check_against_measurements": {"summary": "This method failed its check, against internal photoemission from one group on 12 channels and photoemission from seven groups on silicon. Between channels, a change in the insulator's conduction edge over the channel's valence edge was 0.68 eV off (root mean square), where 0.5 was allowed and predicting no change gives 0.70. A change of insulator was 0.69 eV off for electrons, against 0.64, and 0.87 for holes, against 0.92. Without silica, both were about twice as far off as predicting no change. Against internal photoemission, the conduction edges of insulators other than silica lay 0.5 eV too low on silicon, on average, and 0.5 eV too high on germanium. Barriers for holes were 0.7 eV too high on average, and Al₂O₃'s and HfO₂'s on silicon 0.9 to 2.3 eV too high. Nine of the alloy channels weren't compared, SiGe among them. The channel's gap, which the barrier for electrons subtracts, is unchecked, as are the density, the permittivity and the bonds.", "properties": {}}, "caveats": ["The potential feels no long-range field, and it sets where the ions near the interface end up, and so the interface's dipole. Melting eight pairs again in r²SCAN moved their mean barriers by up to 0.7 eV, and the standard errors leave that out.", "A stack has a gap if r²SCAN gives it over 0.3 eV at its one k-point. The others are averaged in, and the mean is unsound if they are the majority.", "By our own rule, a cell is partly crystallised if its cations' strongest Bragg peak is over half a perfect crystal's. Glassy ones have 0.15 to 0.4 of it, and some lie between.", "The hybrid's gaps of these glasses can miss those of real films by about 2 eV either way. Silica's is 9.9 eV against a measured 8.9 (Afanas'ev and Stesmans, 2000)."], "this_stack": {"electron_barrier_ev": null, "hole_barrier_ev": null, "r2scan_gap_at_one_k_point_ev": 0.139}, "mean_of_all_stacks": {"electron_barrier_ev": null, "hole_barrier_ev": null, "percent_with_a_gap": 0.0}, "partly_crystallised": false, "strongest_bragg_peak_of_the_cations": 0.208, "mean_atom_of_the_channel_faces": {"bonds_to_insulator_anions": 2.0, "bonds_to_insulator_cations": 0.0, "bonds_along_the_face": 0.0, "share_with_under_four_bonds": 0.0}, "largest_force_left_ev_angstrom": 0.08, "quench_ps": 14.1, "structure_from_learned_potential": {"lattice_angstrom": [[10.88, 0.0, 0.0], [0.0, 10.88, 0.0], [0.0, 0.0, 32.433]], "sites_fractional": [["Si", 0.9942, 0.9785, 0.4181], ["Si", 0.2813, 0.2829, 0.4278], ["Si", 0.0207, 0.52, 0.4159], ["Si", 0.2289, 0.7233, 0.4168], ["Si", 0.5181, 0.0198, 0.4177], ["Si", 0.7413, 0.2132, 0.4219], ["Si", 0.4865, 0.4944, 0.4211], ["Si", 0.7765, 0.783, 0.4198], ["Si", 0.1328, 0.3731, 0.3796], ["Si", 0.3723, 0.1326, 0.3807], ["Si", 0.1291, 0.8705, 0.3756], ["Si", 0.3754, 0.621, 0.3758], ["Si", 0.6338, 0.3754, 0.3832], ["Si", 0.8832, 0.1211, 0.3771], ["Si", 0.6265, 0.877, 0.3772], ["Si", 0.8741, 0.63, 0.378], ["Si", 0.0042, 0.2518, 0.3367], ["Si", 0.2525, 0.0042, 0.3368], ["Si", 0.9994, 0.7507, 0.3346], ["Si", 0.2498, 0.4976, 0.3348], ["Si", 0.5034, 0.254, 0.338], ["Si", 0.7527, 0.0006, 0.335], ["Si", 0.5009, 0.7501, 0.336], ["Si", 0.7495, 0.5001, 0.3375], ["Si", 0.125, 0.125, 0.2935], ["Si", 0.375, 0.375, 0.2935], ["Si", 0.125, 0.625, 0.2935], ["Si", 0.375, 0.875, 0.2935], ["Si", 0.625, 0.125, 0.2935], ["Si", 0.875, 0.375, 0.2935], ["Si", 0.625, 0.625, 0.2935], ["Si", 0.875, 0.875, 0.2935], ["Si", 0.0, 0.0, 0.2516], ["Si", 0.25, 0.25, 0.2516], ["Si", 0.0, 0.5, 0.2516], ["Si", 0.25, 0.75, 0.2516], ["Si", 0.5, 0.0, 0.2516], ["Si", 0.75, 0.25, 0.2516], ["Si", 0.5, 0.5, 0.2516], ["Si", 0.75, 0.75, 0.2516], ["Si", 0.125, 0.375, 0.2097], ["Si", 0.375, 0.125, 0.2097], ["Si", 0.125, 0.875, 0.2097], ["Si", 0.375, 0.625, 0.2097], ["Si", 0.625, 0.375, 0.2097], ["Si", 0.875, 0.125, 0.2097], ["Si", 0.625, 0.875, 0.2097], ["Si", 0.875, 0.625, 0.2097], ["Si", 0.0, 0.25, 0.1677], ["Si", 0.25, 0.0, 0.1677], ["Si", 0.0, 0.75, 0.1677], ["Si", 0.25, 0.5, 0.1677], ["Si", 0.5, 0.25, 0.1677], ["Si", 0.75, 0.0, 0.1677], ["Si", 0.5, 0.75, 0.1677], ["Si", 0.75, 0.5, 0.1677], ["Si", 0.125, 0.125, 0.1258], ["Si", 0.375, 0.375, 0.1258], ["Si", 0.125, 0.625, 0.1258], ["Si", 0.375, 0.875, 0.1258], ["Si", 0.625, 0.125, 0.1258], ["Si", 0.875, 0.375, 0.1258], ["Si", 0.625, 0.625, 0.1258], ["Si", 0.875, 0.875, 0.1258], ["Si", 0.9997, 0.9998, 0.0826], ["Si", 0.2519, 0.2483, 0.0827], ["Si", 0.9946, 0.5058, 0.0829], ["Si", 0.2514, 0.7452, 0.0828], ["Si", 0.5018, 0.0032, 0.083], ["Si", 0.7457, 0.2551, 0.0848], ["Si", 0.4997, 0.4992, 0.0819], ["Si", 0.7519, 0.7514, 0.0812], ["Si", 0.1195, 0.3738, 0.0437], ["Si", 0.3833, 0.1317, 0.039], ["Si", 0.1273, 0.8728, 0.0411], ["Si", 0.3728, 0.6167, 0.038], ["Si", 0.6286, 0.3785, 0.0395], ["Si", 0.8689, 0.1306, 0.044], ["Si", 0.6296, 0.8825, 0.0398], ["Si", 0.877, 0.6321, 0.0359], ["Si", 0.9715, 0.2741, 0.0026], ["Si", 0.277, 0.9773, 0.0025], ["Si", 0.0322, 0.7341, 0.9931], ["Si", 0.2186, 0.5034, 0.9972], ["Si", 0.5275, 0.24, 0.9937], ["Si", 0.7363, 0.0327, 0.9972], ["Si", 0.4833, 0.7715, 0.0014], ["Si", 0.7691, 0.484, 0.9947], ["O", 0.9763, 0.862, 0.531], ["O", 0.6283, 0.131, 0.9831], ["O", 0.3858, 0.6263, 0.6358], ["Ga", 0.3212, 0.5888, 0.8634], ["Ga", 0.4485, 0.8292, 0.7455], ["O", 0.8769, 0.2816, 0.8151], ["Ga", 0.5203, 0.713, 0.8373], ["O", 0.3736, 0.7624, 0.8595], ["O", 0.9658, 0.5035, 0.6684], ["O", 0.0168, 0.0683, 0.6793], ["Ga", 0.8573, 0.1187, 0.7982], ["Ga", 0.1194, 0.9387, 0.6636], ["Ga", 0.6942, 0.3974, 0.5508], ["O", 0.1705, 0.5084, 0.747], ["Si", 0.3703, 0.0252, 0.6502], ["O", 0.3741, 0.1883, 0.7279], ["Ga", 0.1609, 0.151, 0.9328], ["O", 0.4437, 0.3257, 0.6622], ["O", 0.82, 0.4572, 0.7316], ["O", 0.1753, 0.6162, 0.8964], ["O", 0.2747, 0.9765, 0.6875], ["O", 0.5076, 0.0674, 0.6666], ["O", 0.5288, 0.0386, 0.8756], ["O", 0.5149, 0.8194, 0.688], ["Ga", 0.5911, 0.6086, 0.9257], ["O", 0.8636, 0.1173, 0.5647], ["O", 0.7188, 0.5089, 0.507], ["O", 0.3003, 0.1403, 0.6276], ["O", 0.4912, 0.7604, 0.5177], ["O", 0.1246, 0.9228, 0.6079], ["O", 0.1092, 0.2361, 0.8244], ["O", 0.7159, 0.5267, 0.9507], ["O", 0.1599, 0.6257, 0.6684], ["O", 0.9959, 0.8335, 0.6845], ["O", 0.546, 0.3034, 0.8603], ["O", 0.9728, 0.0059, 0.8149], ["Ga", 0.6174, 0.9519, 0.6953], ["O", 0.3004, 0.2051, 0.9048], ["Ga", 0.8616, 0.366, 0.6816], ["O", 0.377, 0.872, 0.9901], ["O", 0.5364, 0.9829, 0.7463], ["O", 0.6998, 0.0759, 0.8093], ["Si", 0.0252, 0.1568, 0.7213], ["O", 0.4152, 0.4247, 0.7377], ["O", 0.0165, 0.206, 0.9592], ["O", 0.6982, 0.2999, 0.688], ["O", 0.7933, 0.1697, 0.885], ["Ga", 0.8096, 0.8482, 0.5158], ["Ga", 0.0857, 0.5978, 0.7872], ["O", 0.2668, 0.0205, 0.8399], ["Ga", 0.3072, 0.3122, 0.6227], ["O", 0.4436, 0.0326, 0.5461], ["O", 0.8073, 0.213, 0.4667], ["O", 0.7367, 0.7273, 0.5467], ["O", 0.8236, 0.0028, 0.958], ["Ga", 0.1079, 0.4517, 0.6989], ["Ga", 0.0619, 0.7403, 0.896], ["O", 0.388, 0.3869, 0.4344], ["Ga", 0.2905, 0.0506, 0.7431], ["O", 0.2246, 0.847, 0.5354], ["Si", 0.2452, 0.6003, 0.6279], ["O", 0.4707, 0.9642, 0.4604], ["Ga", 0.4807, 0.6534, 0.6816], ["Ga", 0.3191, 0.7147, 0.5087], ["O", 0.7518, 0.8978, 0.7292], ["O", 0.5473, 0.7285, 0.96], ["Ga", 0.1426, 0.5139, 0.5545], ["Ga", 0.9569, 0.2697, 0.5749], ["O", 0.2264, 0.4589, 0.6083], ["O", 0.8835, 0.8836, 0.433], ["O", 0.1262, 0.6176, 0.9872], ["Ga", 0.581, 0.431, 0.8238], ["Si", 0.3621, 0.3208, 0.7076], ["Ga", 0.3376, 0.5541, 0.7663], ["Ga", 0.1122, 0.9542, 0.5075], ["O", 0.0094, 0.7852, 0.9469], ["O", 0.6201, 0.2551, 0.529], ["O", 0.9293, 0.7176, 0.611], ["O", 0.2395, 0.2425, 0.4735], ["O", 0.9936, 0.4655, 0.8068], ["Ga", 0.53, 0.9292, 0.5107], ["O", 0.2347, 0.3494, 0.6815], ["O", 0.2585, 0.5619, 0.5181], ["Ga", 0.7883, 0.1279, 0.6172], ["Ga", 0.1043, 0.0758, 0.8423], ["O", 0.0164, 0.3773, 0.8836], ["O", 0.242, 0.6339, 0.8093], ["O", 0.6243, 0.1214, 0.428], ["Ga", 0.2828, 0.9711, 0.5731], ["Ga", 0.643, 0.4369, 0.7242], ["O", 0.0496, 0.0782, 0.8964], ["O", 0.7354, 0.7558, 0.4688], ["Ga", 0.9931, 0.673, 0.6628], ["O", 0.7361, 0.5234, 0.8259], ["O", 0.701, 0.9829, 0.5152], ["Ga", 0.3759, 0.0842, 0.8762], ["O", 0.4622, 0.5299, 0.9011], ["Ga", 0.6235, 0.6531, 0.499], ["O", 0.5265, 0.5805, 0.4589], ["Ga", 0.8888, 0.4724, 0.5034], ["Ga", 0.8967, 0.1081, 0.9219], ["Ga", 0.6455, 0.1497, 0.8616], ["O", 0.138, 0.1166, 0.7488], ["O", 0.6386, 0.6972, 0.8773], ["O", 0.6098, 0.5556, 0.6888], ["O", 0.0604, 0.0218, 0.4606], ["O", 0.6453, 0.3655, 0.7761], ["Ga", 0.2632, 0.8444, 0.8245], ["O", 0.2797, 0.782, 0.4587], ["Si", 0.01, 0.3388, 0.8354], ["Ga", 0.5778, 0.2244, 0.6591], ["O", 0.4855, 0.3079, 0.9524], ["Ga", 0.8276, 0.6185, 0.5785], ["O", 0.8522, 0.3334, 0.5356], ["O", 0.2273, 0.4202, 0.955], ["O", 0.1803, 0.0788, 0.5416], ["O", 0.1127, 0.8425, 0.8514], ["Ga", 0.1539, 0.4483, 0.9046], ["O", 0.6257, 0.1928, 0.6057], ["O", 0.2867, 0.4189, 0.8689], ["O", 0.5545, 0.7934, 0.7907], ["O", 0.9705, 0.5614, 0.5446], ["O", 0.1695, 0.6654, 0.5892], ["O", 0.3031, 0.899, 0.77], ["O", 0.8936, 0.109, 0.741], ["O", 0.8893, 0.2671, 0.6285], ["O", 0.7604, 0.0168, 0.6591], ["Ga", 0.8197, 0.426, 0.787], ["O", 0.7299, 0.4919, 0.5948], ["O", 0.1036, 0.3325, 0.5531], ["O", 0.223, 0.0217, 0.959], ["O", 0.3756, 0.9186, 0.6164], ["Ga", 0.9612, 0.8297, 0.8169], ["O", 0.0066, 0.3005, 0.7089], ["O", 0.8752, 0.3786, 0.9857], ["Ga", 0.5036, 0.1817, 0.5626], ["Ga", 0.4207, 0.3578, 0.9025], ["O", 0.0098, 0.7361, 0.7735], ["O", 0.7863, 0.8233, 0.8144], ["Ga", 0.7778, 0.6779, 0.846], ["O", 0.1213, 0.624, 0.4298], ["O", 0.961, 0.4534, 0.4555], ["Ga", 0.7621, 0.1534, 0.5167], ["Ga", 0.6716, 0.9202, 0.7829], ["O", 0.9347, 0.6989, 0.8611], ["O", 0.4637, 0.554, 0.8158], ["Ga", 0.878, 0.9626, 0.6998], ["Ga", 0.2306, 0.2376, 0.5288], ["O", 0.387, 0.6749, 0.731], ["Ga", 0.0573, 0.7937, 0.5788], ["O", 0.3639, 0.2817, 0.5654]]}, "structure_after_r2scan": {"lattice_angstrom": [[10.88, 0.0, 0.0], [0.0, 10.88, 0.0], [0.0, 0.0, 32.433]], "sites_fractional": [["Si", 0.9916, 0.9741, 0.4188], ["Si", 0.2778, 0.2772, 0.4266], ["Si", 0.0221, 0.5155, 0.4146], ["Si", 0.219, 0.7264, 0.4186], ["Si", 0.5191, 0.0154, 0.4177], ["Si", 0.737, 0.2103, 0.4218], ["Si", 0.4829, 0.4868, 0.4217], ["Si", 0.7774, 0.7778, 0.4166], ["Si", 0.1352, 0.3711, 0.3788], ["Si", 0.3718, 0.1277, 0.3814], ["Si", 0.1254, 0.8702, 0.3754], ["Si", 0.3742, 0.6244, 0.3794], ["Si", 0.6324, 0.3732, 0.3837], ["Si", 0.8819, 0.1199, 0.3784], ["Si", 0.6279, 0.8766, 0.3764], ["Si", 0.8754, 0.625, 0.3769], ["Si", 0.0034, 0.2505, 0.3367], ["Si", 0.2518, 0.0028, 0.3365], ["Si", 0.9985, 0.7487, 0.334], ["Si", 0.2518, 0.5004, 0.3354], ["Si", 0.5018, 0.2517, 0.3382], ["Si", 0.7538, 0.0009, 0.3347], ["Si", 0.4993, 0.7489, 0.3364], ["Si", 0.7474, 0.4973, 0.337], ["Si", 0.125, 0.125, 0.2935], ["Si", 0.375, 0.375, 0.2935], ["Si", 0.125, 0.625, 0.2935], ["Si", 0.375, 0.875, 0.2935], ["Si", 0.625, 0.125, 0.2935], ["Si", 0.875, 0.375, 0.2935], ["Si", 0.625, 0.625, 0.2935], ["Si", 0.875, 0.875, 0.2935], ["Si", 0.0, 0.0, 0.2516], ["Si", 0.25, 0.25, 0.2516], ["Si", 0.0, 0.5, 0.2516], ["Si", 0.25, 0.75, 0.2516], ["Si", 0.5, 0.0, 0.2516], ["Si", 0.75, 0.25, 0.2516], ["Si", 0.5, 0.5, 0.2516], ["Si", 0.75, 0.75, 0.2516], ["Si", 0.125, 0.375, 0.2097], ["Si", 0.375, 0.125, 0.2097], ["Si", 0.125, 0.875, 0.2097], ["Si", 0.375, 0.625, 0.2097], ["Si", 0.625, 0.375, 0.2097], ["Si", 0.875, 0.125, 0.2097], ["Si", 0.625, 0.875, 0.2097], ["Si", 0.875, 0.625, 0.2097], ["Si", 0.0, 0.25, 0.1677], ["Si", 0.25, 0.0, 0.1677], ["Si", 0.0, 0.75, 0.1677], ["Si", 0.25, 0.5, 0.1677], ["Si", 0.5, 0.25, 0.1677], ["Si", 0.75, 0.0, 0.1677], ["Si", 0.5, 0.75, 0.1677], ["Si", 0.75, 0.5, 0.1677], ["Si", 0.125, 0.125, 0.1258], ["Si", 0.375, 0.375, 0.1258], ["Si", 0.125, 0.625, 0.1258], ["Si", 0.375, 0.875, 0.1258], ["Si", 0.625, 0.125, 0.1258], ["Si", 0.875, 0.375, 0.1258], ["Si", 0.625, 0.625, 0.1258], ["Si", 0.875, 0.875, 0.1258], ["Si", 0.0004, 0.9997, 0.0829], ["Si", 0.2509, 0.2476, 0.0831], ["Si", 0.9924, 0.5069, 0.0836], ["Si", 0.2492, 0.7481, 0.0822], ["Si", 0.4994, 0.0032, 0.0832], ["Si", 0.7434, 0.2563, 0.0858], ["Si", 0.498, 0.5001, 0.0825], ["Si", 0.7507, 0.7513, 0.082], ["Si", 0.1166, 0.373, 0.0455], ["Si", 0.3787, 0.1297, 0.0384], ["Si", 0.1244, 0.8759, 0.0387], ["Si", 0.3702, 0.6162, 0.0387], ["Si", 0.6244, 0.3775, 0.0404], ["Si", 0.8647, 0.128, 0.0465], ["Si", 0.6259, 0.8792, 0.0413], ["Si", 0.8719, 0.6304, 0.0363], ["Si", 0.9652, 0.2732, 0.0068], ["Si", 0.2811, 0.9729, 0.9998], ["Si", 0.0259, 0.7314, 0.9949], ["Si", 0.2142, 0.5041, 0.0001], ["Si", 0.5249, 0.237, 0.996], ["Si", 0.7306, 0.0298, 0.001], ["Si", 0.4842, 0.7661, 0.0025], ["Si", 0.7645, 0.4803, 0.9962], ["O", 0.9912, 0.8355, 0.5255], ["O", 0.6272, 0.1297, 0.985], ["O", 0.3766, 0.6129, 0.6397], ["Ga", 0.3072, 0.5785, 0.8644], ["Ga", 0.4355, 0.8212, 0.7495], ["O", 0.8593, 0.2787, 0.8232], ["Ga", 0.5108, 0.6944, 0.8379], ["O", 0.364, 0.749, 0.859], ["O", 0.9514, 0.4795, 0.6677], ["O", 0.9919, 0.0353, 0.6898], ["Ga", 0.838, 0.1119, 0.8101], ["Ga", 0.1028, 0.9205, 0.6651], ["Ga", 0.6962, 0.3816, 0.5484], ["O", 0.1512, 0.4957, 0.7465], ["Si", 0.3537, 0.0127, 0.6524], ["O", 0.3545, 0.1752, 0.7274], ["Ga", 0.147, 0.1502, 0.9373], ["O", 0.4322, 0.3102, 0.6624], ["O", 0.812, 0.4371, 0.7331], ["O", 0.1654, 0.6091, 0.8982], ["O", 0.257, 0.9615, 0.6895], ["O", 0.4921, 0.0538, 0.669], ["O", 0.5089, 0.0319, 0.8902], ["O", 0.5, 0.8077, 0.6917], ["Ga", 0.5844, 0.5994, 0.9272], ["O", 0.8571, 0.0981, 0.565], ["O", 0.7241, 0.49, 0.5042], ["O", 0.2822, 0.1269, 0.6308], ["O", 0.4951, 0.7468, 0.5161], ["O", 0.1085, 0.9108, 0.6099], ["O", 0.093, 0.2303, 0.8288], ["O", 0.7105, 0.5176, 0.9514], ["O", 0.1474, 0.5981, 0.6672], ["O", 0.9818, 0.8022, 0.6818], ["O", 0.5374, 0.2933, 0.8639], ["O", 0.9612, 0.9987, 0.8221], ["Ga", 0.6032, 0.9399, 0.6973], ["O", 0.2821, 0.2107, 0.91], ["Ga", 0.8513, 0.342, 0.6827], ["O", 0.3799, 0.8669, 0.9889], ["O", 0.529, 0.9733, 0.7486], ["O", 0.6782, 0.0608, 0.8154], ["Si", 0.9979, 0.138, 0.7294], ["O", 0.3968, 0.4109, 0.7376], ["O", 0.0092, 0.1966, 0.9647], ["O", 0.6856, 0.2853, 0.6888], ["O", 0.7814, 0.1409, 0.8846], ["Ga", 0.8249, 0.8318, 0.5075], ["Ga", 0.0736, 0.5864, 0.7879], ["O", 0.2588, 0.0173, 0.8527], ["Ga", 0.2991, 0.293, 0.6212], ["O", 0.4591, 0.0071, 0.5476], ["O", 0.8059, 0.2133, 0.4669], ["O", 0.7475, 0.7135, 0.5404], ["O", 0.8153, 0.9914, 0.9617], ["Ga", 0.0926, 0.4319, 0.6993], ["Ga", 0.052, 0.7319, 0.8982], ["O", 0.3859, 0.3786, 0.4349], ["Ga", 0.2696, 0.0419, 0.7447], ["O", 0.2332, 0.8192, 0.5407], ["Si", 0.2397, 0.5811, 0.628], ["O", 0.469, 0.9535, 0.4599], ["Ga", 0.466, 0.6416, 0.6864], ["Ga", 0.3258, 0.6981, 0.5093], ["O", 0.7402, 0.8861, 0.7302], ["O", 0.5482, 0.7226, 0.961], ["Ga", 0.1441, 0.4966, 0.553], ["Ga", 0.9534, 0.247, 0.5762], ["O", 0.2311, 0.4425, 0.6059], ["O", 0.8818, 0.8768, 0.436], ["O", 0.1217, 0.6168, 0.9881], ["Ga", 0.5718, 0.4171, 0.8264], ["Si", 0.3463, 0.3078, 0.7068], ["Ga", 0.3228, 0.5365, 0.7678], ["Ga", 0.1397, 0.9123, 0.4989], ["O", 0.0012, 0.7828, 0.9484], ["O", 0.6227, 0.2365, 0.5299], ["O", 0.9282, 0.6985, 0.6067], ["O", 0.2313, 0.2384, 0.4724], ["O", 0.9801, 0.4571, 0.8095], ["Ga", 0.541, 0.9127, 0.5079], ["O", 0.2215, 0.3374, 0.6801], ["O", 0.2635, 0.5462, 0.5179], ["Ga", 0.7775, 0.1057, 0.6165], ["Ga", 0.0954, 0.0722, 0.8477], ["O", 0.0063, 0.3752, 0.8879], ["O", 0.2287, 0.6006, 0.8112], ["O", 0.621, 0.1186, 0.4317], ["Ga", 0.2977, 0.9525, 0.5703], ["Ga", 0.6364, 0.4216, 0.7263], ["O", 0.0384, 0.0711, 0.9015], ["O", 0.7324, 0.7403, 0.4644], ["Ga", 0.9837, 0.6452, 0.6577], ["O", 0.7248, 0.5155, 0.8263], ["O", 0.7108, 0.9654, 0.5109], ["Ga", 0.3528, 0.0602, 0.8997], ["O", 0.454, 0.5227, 0.9023], ["Ga", 0.6301, 0.6376, 0.4969], ["O", 0.5179, 0.5647, 0.4625], ["Ga", 0.892, 0.4449, 0.5003], ["Ga", 0.8833, 0.093, 0.9246], ["Ga", 0.621, 0.1337, 0.8679], ["O", 0.1189, 0.1026, 0.7543], ["O", 0.6289, 0.6873, 0.8779], ["O", 0.5957, 0.5445, 0.6938], ["O", 0.0634, 0.0089, 0.4613], ["O", 0.6341, 0.3522, 0.7782], ["Ga", 0.2611, 0.8562, 0.8316], ["O", 0.2488, 0.7889, 0.4649], ["Si", 0.9955, 0.3346, 0.8401], ["Ga", 0.5657, 0.2088, 0.6601], ["O", 0.481, 0.3004, 0.9539], ["Ga", 0.8315, 0.6017, 0.5726], ["O", 0.8548, 0.3148, 0.5362], ["O", 0.2248, 0.4198, 0.958], ["O", 0.1993, 0.0472, 0.5353], ["O", 0.1068, 0.83, 0.853], ["Ga", 0.1467, 0.4419, 0.9084], ["O", 0.6167, 0.1725, 0.6075], ["O", 0.276, 0.4109, 0.8716], ["O", 0.5441, 0.7837, 0.7929], ["O", 0.9746, 0.5354, 0.5417], ["O", 0.1635, 0.6454, 0.5897], ["O", 0.2963, 0.9001, 0.7756], ["O", 0.8702, 0.1187, 0.753], ["O", 0.8793, 0.243, 0.6293], ["O", 0.7468, 0.9907, 0.6574], ["Ga", 0.809, 0.4123, 0.7891], ["O", 0.7292, 0.481, 0.5914], ["O", 0.1042, 0.3035, 0.5557], ["O", 0.2471, 0.0157, 0.9512], ["O", 0.3648, 0.9066, 0.6186], ["Ga", 0.9542, 0.823, 0.8195], ["O", 0.9953, 0.2758, 0.7083], ["O", 0.872, 0.376, 0.9873], ["Ga", 0.5047, 0.163, 0.5621], ["Ga", 0.4085, 0.3507, 0.9055], ["O", 0.0029, 0.729, 0.7759], ["O", 0.7785, 0.8131, 0.8143], ["Ga", 0.7681, 0.6695, 0.8468], ["O", 0.116, 0.6226, 0.4316], ["O", 0.9657, 0.4383, 0.4528], ["Ga", 0.7643, 0.136, 0.5146], ["Ga", 0.6612, 0.9113, 0.7854], ["O", 0.9225, 0.6961, 0.8637], ["O", 0.4561, 0.5394, 0.8162], ["Ga", 0.8618, 0.9206, 0.6954], ["Ga", 0.2264, 0.2126, 0.5268], ["O", 0.3713, 0.6658, 0.7352], ["Ga", 0.0622, 0.7825, 0.5766], ["O", 0.3606, 0.2534, 0.5653]]}, "definitions": "The barrier for holes is the channel's valence edge less the insulator's, and that for electrons is the insulator's conduction edge less the channel's. By our own rule, the glass's valence edge passes over one filled level for every 20 anions, which in oxides usually puts it 0.2 to 0.7 eV under the highest, and with nitrogen can put it further. Its conduction edge passes over up to as many empty levels that are spread over fewer than ten atoms.", "notes_on_the_results": {"why_null": "Most of this design's stacks have no gap, so charge can cross their interfaces and pin the line-up. The mean barriers are left null, as are those of each stack with no gap."}, "run_times": ["r²SCAN and HSE06 on the channel's crystal in our DFT code (8 atoms): 26 s on 16 vCPUs (Intel Xeon).", "melt, quench and vibrations of the glass with PET-MAD, 6 runs (125 atoms): 2,671 to 3,158 s each on 4 vCPUs (AMD EPYC).", "r²SCAN relaxation of the glass in our DFT code, 6 runs (125 atoms): 157 to 601 s each on 16 vCPUs (AMD EPYC, Intel Xeon).", "levels of the glass in our DFT code, once with HSE06 and twice with dielectric-dependent PBE0, 6 runs (125 atoms): 372 to 672 s each on 16 vCPUs (AMD EPYC).", "melt and quench of the insulator on the channel with PET-MAD, 10 runs (239 atoms): 637 to 1,332 s each on 16 vCPUs (AMD EPYC, Intel Xeon).", "r²SCAN relaxation of the stack in our DFT code, 10 runs (239 atoms): 122 to 452 s each on 16 vCPUs (AMD EPYC, Intel Xeon)."]}